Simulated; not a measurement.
{"formula": "SrCoO3", "space_group": "C2/c", "property": "Bader charges", "method": {"name": "r²SCAN+U (U = 2.3 eV on Co), with Bader's analysis of the density", "program": "our DFT code", "known_error": "In our tests on over 100 crystals, our DFT code's and VASP's mean charges of an element differed by 0.01 e in the median, and by about 0.3 e at most, in perchlorates, where our DFT code's match a calculation with all the electrons."}, "notes": ["A Bader charge is not an oxidation state: in a salt it's usually smaller, and in an alloy it also counts how the atoms share the space.", "Our own script averages the atoms' charges, and gives any maximum of the density on a bond between two like atoms of a non-metal or metalloid to those atoms.", "The remaining notes are on the crystal's structure and ground state.", "In our tests on oxides, the gap in r²SCAN with a U missed measured ones by 0.5 eV on average, and was about as often too wide as too narrow.", "r²SCAN+U can choose the wrong magnetic order, or give one to a crystal that really has none."], "structure": {"cell": {"a": 5.441, "b": 9.309, "c": 4.824, "beta": 98.29}, "sites": [["Sr", "4e", 0, 0.3333, 0.25], ["Co", "4a", 0, 0, 0], ["O", "4e", 0, 0.8463, 0.25], ["O", "8f", 0.2304, 0.0764, 0.3001]], "relaxed_in": "r²SCAN+U (U = 2.3 eV on Co)", "starting_structure": "a calculated one from the Alexandria database"}, "values": {"mean_charges_e": {"Sr": 1.67, "Co": 1.6, "O": -1.09}, "mean_basin_volumes_Å3": {"Sr": 16.3, "Co": 6.6, "O": 12.5}}, "ground_state": {"method": "r²SCAN+U", "program": "our DFT code", "energy_above_hull_meV_per_atom": 7, "magnetic_order": "antiferromagnetic"}, "run_times": {"this_property": ["Our DFT code, r²SCAN+U single point with Bader charges (20 atoms, 168 k-points, spin-polarised): 38 s on 16 vCPUs (AMD EPYC)."]}}